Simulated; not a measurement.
{"formula": "In2Sn5", "space_group": "Immm", "property": "Mössbauer parameters", "of": {"nucleus": "119Sn"}, "method": {"name": "r²SCAN", "program": "dft", "known_error": "In our tests its isomer shifts missed 27 measured ones by 0.12 mm/s on average, and its splittings were typically a quarter off, and too large for tin(II)."}, "notes": ["The parameters are for atoms at rest. Velocities are for the γ ray of 23.87 keV. The splitting has the sign of eQVzz, for the excited level's tabulated quadrupole moment Q of −132 mb (Stone, IAEA, INDC(NDS)-0833, 2021). A site's number counts its element's sites in the structure's order.", "The isomer shift is against CaSnO₃ or SnO₂, from the density at the nucleus by a straight line that is fitted to the measured shifts of 27 sites. How well it ranks similar crystals hasn't been tested.", "Spin–orbit coupling is left out, which can move the gradients at and beside In and Sn. In our tests it moved some heavy elements' by next to nothing, and Bi's in Bi₂Se₃ by over half.", "The remaining notes are on the crystal's structure and ground state.", "r²SCAN puts grey tin, the reference for Sn, about 0.1 eV per atom too far below white tin, the metal (against the real difference in Mehl et al., arXiv:2010.07168). So a metal's formation energy can be about 0.1 eV too high for each Sn atom, as our fit to measured intermetallics also finds, with a wide scatter. That changes its energy above the hull only where elemental Sn is a competing phase."], "structure": {"cell": {"a": 3.279, "b": 4.073, "c": 28.952}, "sites": [["In", "4i", 0, 0, 0.1378], ["Sn", "2a", 0, 0, 0], ["Sn", "4i", 0, 0, 0.4293], ["Sn", "4j", 0.5, 0, 0.2812]], "relaxed_in": "r²SCAN", "starting_structure": "a calculated one from the Alexandria database"}, "values": {"sites": {"Sn1": {"isomer_shift_mm_per_s": 2.89, "quadrupole_splitting_mm_per_s": 0.09, "Vzz_1e21_V_per_m2": -1.03, "asymmetry": 0.35, "Vzz_axis": "along c"}, "Sn2": {"isomer_shift_mm_per_s": 2.82, "quadrupole_splitting_mm_per_s": 0.19, "Vzz_1e21_V_per_m2": -2.15, "asymmetry": 0.56, "Vzz_axis": "along c"}, "Sn3": {"isomer_shift_mm_per_s": 2.68, "quadrupole_splitting_mm_per_s": -0.52, "Vzz_1e21_V_per_m2": 5.69, "asymmetry": 0.79, "Vzz_axis": "along a (towards a neighbouring Sn)"}}, "mean_isomer_shift_mm_per_s": 2.78}, "ground_state": {"method": "r²SCAN", "program": "dft", "energy_above_hull_meV_per_atom": 153, "magnetic_order": "none"}, "notes_on_the_results": {"notes": ["At Sn1, a coarser mesh of k-points changes the quadrupole splitting by 0.02 mm/s.", "At Sn2, a coarser mesh of k-points changes the quadrupole splitting by 0.03 mm/s.", "At Sn3, a coarser mesh of k-points changes the quadrupole splitting by 0.05 mm/s.", "By Löwdin's projections, Sn1's valence shell holds 1.68 s and 2.27 p electrons, of which the p orbital along the axis of Vzz holds 0.77 electrons, and the two across it 0.75 each on average; Sn2's valence shell holds 1.62 s and 2.31 p electrons, of which the p orbital along the axis of Vzz holds 0.79 electrons, and the two across it 0.76 each on average; Sn3's valence shell holds 1.57 s and 2.37 p electrons, of which the p orbital along the axis of Vzz holds 0.75 electrons, and the two across it 0.81 each on average. These counts move charge from anions to cations, so they compare only between sites with like neighbours, and to about 0.03 electron. In our tests an imbalance of under 0.2 electron followed the gradient poorly. In a few test crystals an s electron was worth about +3.6 mm/s of shift, and a p electron −0.4.", "The remaining notes are on the crystal's structure and ground state.", "The crystal's relaxation began in space group C2/m with 7 atoms in the primitive cell, and ended within 0.03 Å of the higher symmetry of space group Immm."]}, "run_times": {"this_property": ["r²SCAN single point with electric field gradients, 2 runs (7 atoms): 17 s (1,040 k-points) and 35 s (2,187 k-points) on 16 vCPUs (Intel Xeon).", "r²SCAN single point (7 atoms, 480 k-points): 8 s on 16 vCPUs (AMD EPYC).", "Together these used 16 vCPU-minutes."]}}